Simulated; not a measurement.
{"formula": "CdO", "space_group": "P3m1", "property": "band gap under pressure", "method": {"name": "r²SCAN, from cells of slightly less and more volume with the shape and atoms relaxed, at 0 K", "program": "dft", "known_error": "In our tests of r²SCAN on nine mostly stiff crystals without moments, the gap's dE/d ln V was on average 1.0 eV from the measured one and its dE/dP 7 meV per GPa, though a soft crystal's error per GPa can be many times that."}, "notes": ["The remaining notes are on the crystal's structure and ground state.", "The gap of an oxide of Zn, Cd, In or tetravalent Sn in r²SCAN is often half the real one."], "caution": "Some of these results are doubtful; see the notes after them.", "structure": {"cell": {"a": 3.618, "c": 17.248}, "sites": [["Cd", "1a", 0, 0, 0], ["Cd", "1a", 0, 0, 0.3329], ["Cd", "1a", 0, 0, 0.6662], ["Cd", "1b", "1/3", "2/3", 0.1667], ["Cd", "1b", "1/3", "2/3", 0.4991], ["Cd", "1c", "2/3", "1/3", 0.8329], ["O", "1a", 0, 0, 0.2051], ["O", "1a", 0, 0, 0.5379], ["O", "1a", 0, 0, 0.8716], ["O", "1b", "1/3", "2/3", 0.0389], ["O", "1b", "1/3", "2/3", 0.3713], ["O", "1c", "2/3", "1/3", 0.7051]], "relaxed_in": "r²SCAN", "starting_structure": "a calculated one from the Alexandria database"}, "values": {"gap_slope_with_pressure_meV_per_GPa": -1.1, "gap_slope_with_log_volume_eV": 0.11, "least_direct_gap_slope_with_log_volume_eV": 0.11, "hydrostatic_bulk_modulus_GPa": 106}, "measured": ["Measured on CdO (Fm-3m): bulk modulus 150 GPa (powder, high-pressure X-ray diffraction).", "Measured on CdO (Fm-3m): bulk modulus 140 GPa."], "ground_state": {"method": "r²SCAN", "program": "dft", "energy_above_hull_meV_per_atom": 84, "band_gap_eV": 0.12, "magnetic_order": "none"}, "notes_on_the_results": {"notes": ["With 1% less and more volume (steps of 0.01 in ln V), and the shape and atoms relaxed, the pressure changes by +1.09 and −1.04 GPa, which is a bulk modulus of 106 GPa. Each 1% of volume changes a by 0.25% and c by 0.49%.", "The r²SCAN gap changes by −1 meV when squeezed and by +1 meV when stretched, so dE/d ln V is 0.11 eV and dE/dP is −1.1 meV per GPa.", "The gap stays direct, so the least direct gap has nearly the same slope.", "A slope of under 1 eV in the volume is within the method's error, so even its sign is unsure.", "The remaining notes are on the crystal's structure and ground state.", "The crystal lies 84 meV per atom above another structure of this formula, a measured one (COD 9006671) in space group Fm-3m."]}, "run_times": {"this_property": ["r²SCAN relaxation in a fixed cell, 5 runs (12 atoms, 300 k-points): from 9 s (1 step) to 16 s (4 steps) on 16 vCPUs (AMD EPYC), summing to 59 s.", "r²SCAN single point with band energies, 3 runs (12 atoms, 144 k-points, bands at 111 k-points): 8 to 15 s each on 16 vCPUs (AMD EPYC), summing to 36 s.", "Together these used 25 vCPU-minutes."]}}